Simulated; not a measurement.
{"formula": "InAl11O17", "space_group": "P6_3/mmc", "property": "phonon spectrum", "method": {"name": "harmonic phonons by finite displacements in r²SCAN", "program": "The DFT code for the forces and phonopy 4.13 for the interpolation, with our own scripts for the force constants and sums", "known_error": "In our tests of r²SCAN on insulators without moments, the highest optical frequency at Γ, without any longitudinal shift, was typically 1.3% from the measured one (91 crystals) and the entropy at 298 K 1.2% (62), with nine in ten within about 6 and 4%, but one soft polar mode was 30% too low."}, "notes": ["The force constants are from frozen waves at 4 distinct wavevectors, on a superlattice that is at least 11 Å across.", "The LO–TO splitting is from Born charges and ε∞ found by perturbation theory with r²SCAN.", "The sums over the modes are given whether or not the crystal survives to each temperature, and leave out anharmonicity and thermal expansion.", "An instability between the calculated wavevectors could be missed, as could a weak one to a uniform strain.", "The Debye temperature is that of a Debye spectrum with the same mean frequency, and can lie far from the usual one, which rests on the sound waves.", "The dispersion's lines are in the reciprocal axes of the conventional cell, and run from Γ up to the wave that doubles the primitive cell. A point with * is interpolated, which is least sure for the lowest branches, and can make a real mode imaginary. At ζ = 0 the longitudinal modes have their shift for that direction. Only the lowest and the highest modes are listed, and … stands for the rest.", "The remaining notes are on the crystal's structure and ground state.", "The gap in r²SCAN is typically 20 to 30% too narrow, by our tests."], "structure": {"cell": {"a": 5.597, "c": 22.855}, "sites": [["In", "2c", "1/3", "2/3", 0.25], ["Al", "2a", 0, 0, 0], ["Al", "4f", "1/3", "2/3", 0.5247], ["Al", "4f", "1/3", "2/3", 0.6752], ["Al", "12k", 0.1673, 0.3346, 0.1053], ["O", "2d", "1/3", "2/3", 0.75], ["O", "4e", 0, 0, 0.1396], ["O", "4f", "1/3", "2/3", 0.0548], ["O", "12k", 0.157, 0.314, 0.5491], ["O", "12k", 0.4985, 0.997, 0.1436]], "relaxed_in": "r²SCAN", "starting_structure": "a calculated one from the Materials Project"}, "values": {"has_imaginary_modes": false, "highest_frequency_cm-1": 1043, "optical_frequencies_at_gamma_cm-1": [40, 40, 44, 44, 45, 45, 62, 93, 102, 102, 113, 119, 119, 174, 174, 186, 186, 196, 214, 214, 216, 216, 222, 222, 226, 226, 256, 268, 268, 270, 270, 272, 272, 272, 272, 300, 300, 303, 303, 303, 303, 306, 306, 310, 311, 311, 315, 315, 318, 320, 325, 325, 334, 334, 334, 334, 336, 345, 350, 350, 352, 352, 352, 359, 359, 359, 359, 371, 371, 371, 371, 377, 377, 418, 430, 433, 435, 454, 454, 455, 455, 460, 460, 469, 469, 469, 469, 508, 508, 508, 508, 521, 542, 542, 544, 544, 555, 556, 559, 559, 559, 559, 571, 583, 583, 583, 583, 599, 600, 600, 602, 602, 608, 609, 609, 609, 609, 623, 627, 627, 627, 627, 631, 631, 631, 631, 636, 657, 666, 666, 666, 666, 674, 675, 675, 675, 675, 699, 703, 709, 716, 719, 719, 720, 720, 720, 720, 720, 720, 724, 754, 754, 755, 755, 756, 756, 756, 756, 764, 765, 767, 769, 792, 793, 851, 857, 867, 887, 888, 1028, 1043], "frequencies_at_zone_boundary_cm-1": {"A": [26, 26, 26, 26, 44, 44, 44, 44, 63, 63, 106, 106, 111, 111, 111, 111, 180, 180, 180, 180, 214, 214, 220, 220, 220, 220, 226, 226, 226, 226, 269, 269, 269, 269, 272, 272, 272, 272, 301, 301, 301, 301, 304, 304, 304, 304, 311, 311, 318, 318, 321, 321, 321, 321, 331, 331, 334, 334, 334, 334, 351, 351, 351, 351, 352, 352, 359, 359, 359, 359, 371, 371, 371, 371, 377, 377, 421, 421, 449, 449, 455, 455, 455, 455, 460, 460, 469, 469, 469, 469, 508, 508, 508, 508, 543, 543, 543, 543, 556, 556, 559, 559, 559, 559, 568, 568, 583, 583, 583, 583, 601, 601, 601, 601, 602, 602, 609, 609, 609, 609, 627, 627, 627, 627, 631, 631, 631, 631, 631, 631, 666, 666, 666, 666, 674, 674, 675, 675, 675, 675, 701, 701, 715, 715, 719, 719, 719, 719, 720, 720, 720, 720, 754, 754, 754, 754, 756, 756, 756, 756, 765, 765, 767, 767, 793, 793, 852, 852, 871, 871, 888, 888, 1043, 1043], "M": [35, 35, 38, 39, 54, 54, 134, 144, 147, 153, 162, 175, 177, 185, 197, 197, 199, 203, 212, 219, 221, 227, 231, 236, 245, 247, 250, 256, 259, 261, 262, 276, 278, 278, 291, 292, 301, 307, 307, 308, 309, 310, 312, 313, 324, 326, 327, 332, 334, 338, 339, 343, 343, 344, 344, 345, 355, 356, 356, 364, 365, 371, 371, 371, 373, 383, 386, 387, 400, 400, 404, 405, 405, 406, 413, 415, 420, 420, 421, 427, 442, 443, 448, 451, 456, 456, 461, 463, 467, 467, 477, 483, 499, 505, 506, 507, 508, 512, 513, 518, 527, 527, 527, 534, 536, 539, 547, 547, 567, 570, 580, 580, 580, 591, 593, 594, 594, 603, 603, 606, 606, 606, 607, 617, 618, 624, 629, 638, 640, 640, 640, 644, 645, 652, 656, 661, 664, 664, 679, 679, 702, 710, 716, 717, 724, 729, 729, 730, 733, 734, 739, 743, 744, 746, 747, 748, 750, 751, 772, 788, 793, 805, 808, 812, 827, 834, 839, 844, 862, 872, 873, 879, 1016, 1018], "L": [35, 35, 38, 38, 54, 54, 140, 140, 145, 145, 177, 177, 180, 180, 193, 193, 197, 197, 216, 216, 230, 230, 233, 233, 243, 243, 251, 251, 261, 261, 272, 272, 278, 278, 292, 292, 303, 303, 307, 307, 309, 309, 317, 317, 325, 325, 325, 325, 334, 334, 339, 339, 344, 344, 345, 345, 356, 356, 364, 364, 369, 369, 371, 371, 377, 377, 386, 386, 400, 400, 404, 404, 407, 407, 412, 412, 420, 420, 422, 422, 442, 442, 450, 450, 456, 456, 462, 462, 467, 467, 481, 481, 505, 505, 506, 506, 508, 508, 514, 514, 527, 527, 531, 531, 538, 538, 547, 547, 568, 568, 580, 580, 588, 588, 593, 593, 596, 596, 603, 603, 606, 606, 617, 617, 617, 617, 635, 635, 640, 640, 641, 641, 650, 650, 658, 658, 664, 664, 679, 679, 706, 706, 717, 717, 727, 727, 729, 729, 733, 733, 742, 742, 744, 744, 747, 747, 751, 751, 778, 778, 804, 804, 806, 806, 831, 831, 841, 841, 866, 866, 877, 877, 1017, 1017]}, "dispersion_cm-1": {"(ζ, 0, 0)": {"ζ = 0": [0, 0, 0, 40, 40, 44, 45, 45, 52, 62, 93, 102, 102, 113, 119, 119, 174, 176, 186, 186, 196, 214, 214, "…", 879, 887, 888, 1028, 1043], "ζ = 1/4*": [38, 38, 43, 49, 51, 53, 86, 94, 103, 108, 130, 154, 157, 160, 172, "…", 866, 868, 889, 1022, 1027], "ζ = 1/2": [35, 35, 37, 39, 54, 54, 134, 144, 147, 153, 162, 175, 177, 185, 197, 197, "…", 872, 873, 879, 1016, 1018]}, "(ζ, ζ, 0)": {"ζ = 0": [0, 0, 0, 40, 40, 44, 45, 45, 52, 62, 93, 102, 102, 113, 119, 119, 174, 176, 186, 186, 196, 214, 214, "…", 879, 887, 888, 1028, 1043], "ζ = 1/3*": [37, 37, 44, 45, 49, 49, 139, 139, 160, 162, 182, 185, 185, 190, 208, 208, 227, 227, 228, 246, 251, "…", 827, 827, 856, 856, 861, 862, 862, 862, 1015, 1015], "ζ = 1/2": [35, 35, 37, 39, 54, 54, 134, 144, 147, 153, 162, 175, 177, 185, 197, 197, "…", 872, 873, 879, 1016, 1018]}, "(0, 0, ζ)": {"ζ = 0": [0, 0, 0, 40, 40, 44, 44, 45, 45, 93, 102, 102, 105, 113, 119, 119, 174, 174, 186, 186, 196, 214, 214, 216, 216, 222, 222, "…", 867, 874, 887, 888, 1043, 1043], "ζ = 1/4*": [14, 14, 33, 36, 36, 44, 44, 44, 44, 86, 105, 105, 106, 109, 116, 116, 176, 176, 184, 184, 206, 214, 214, 217, 217, "…", 868, 874, 887, 888, 1043, 1043], "ζ = 1/2": [26, 26, 26, 26, 44, 44, 44, 44, 63, 63, 106, 106, 111, 111, 111, 111, 180, 180, 180, 180, 214, 214, 220, 220, 220, 220, 226, 226, 226, 226, 269, 269, 269, 269, 272, 272, 272, 272, 301, 301, 301, 301, 304, 304, 304, 304, 311, 311, 318, 318, "…", 793, 793, 852, 852, 871, 871, 888, 888, 1043, 1043]}}, "density_of_states": {"bin_width_cm-1": 100, "percent_of_modes": [4, 5, 13, 19, 12, 14, 14, 12, 6, 0, 1]}, "mean_frequency_cm-1": 477, "mean_frequency_by_element_cm-1": {"In": 48, "Al": 448, "O": 521}, "debye_temperature_of_the_mean_frequency_K": 915, "widest_gap_cm-1": 124, "branch_groups": [{"branches": 172, "range_cm-1": [0, 891], "kinetic_energy_percent": {"O": 58, "Al": 38}}, {"branches": 2, "range_cm-1": [1015, 1043], "kinetic_energy_percent": {"O": 77, "Al": 23}}], "zero_point_energy_meV_per_atom": 88.7, "vibrational_free_energy_meV_per_atom": {"50 K": 89, "100 K": 88, "200 K": 82, "298 K": 72, "600 K": 7, "1000 K": -130}, "vibrational_entropy_J_per_K_mol_atoms": {"50 K": 0.9, "100 K": 2.6, "200 K": 7.8, "298 K": 13.3, "600 K": 26.9, "1000 K": 38.7}, "isochoric_heat_capacity_J_per_K_mol_atoms": {"50 K": 1.3, "100 K": 4.2, "200 K": 11.3, "298 K": 16.2, "600 K": 22.0, "1000 K": 23.8}, "isochoric_specific_heat_at_298_K_J_per_g_K": 0.687, "mean_on_site_force_constant_N_per_m": {"In": 26, "Al": 380, "O": 297}, "rms_displacement_along_one_axis_at_298_K_Å": {"In": 0.181, "Al": 0.059, "O": 0.069}, "rms_displacement_along_one_axis_at_0_K_Å": {"In": 0.058, "Al": 0.042, "O": 0.051}, "rms_displacement_by_axis_at_298_K_Å": {"In": {"c": 0.184, "perpendicular to c": 0.18}, "Al": {"c": 0.063, "perpendicular to c": 0.058}, "O": {"c": 0.068, "perpendicular to c": 0.069}}}, "ground_state": {"method": "r²SCAN", "program": "dft", "energy_above_hull_meV_per_atom": 38, "magnetic_order": "none"}, "notes_on_the_results": {"notes": ["The optical frequencies at Γ are without the shift of the longitudinal modes, which takes none above the highest.", "The zone's boundary is listed only where a wave doubles the cell. The softest mode there has 38% of its kinetic energy on Al, 34% on O and 28% on In, and moves the atoms mostly perpendicular to c. In moves furthest."]}, "run_times": {"this_property": ["r²SCAN single point (58 atoms, 32 k-points): 41 s on 4 vCPUs (AMD EPYC).", "r²SCAN single point, 91 runs: from 23 s (58 atoms, 32 k-points) to 70 s (116 atoms, 16 k-points) on 16 vCPUs (AMD EPYC), summing to 68 min.", "r²SCAN DFPT permittivity and Born charges with their ground state (58 atoms, 16 k-points, further k-points of its own for the field's response): 52 s on 16 vCPUs (AMD EPYC).", "phonopy, phonon spectrum and thermal properties from given force constants (58 atoms): 13 s on 4 vCPUs (AMD EPYC).", "phonopy, phonon density of states from given force constants (58 atoms): 5 s on 4 vCPUs (AMD EPYC).", "phonopy, phonon dispersion from given force constants (58 atoms): 3 s on 4 vCPUs (AMD EPYC).", "Together these used 19 vCPU-hours."]}}